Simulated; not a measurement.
{"formula": "Al2O3", "space_group": "R-3c", "property": "sound speeds, the Debye temperature, and rough estimates of the thermal conductivity", "method": {"name": "Christoffel's equation for sound, starting from the crystal as relaxed in BEEF-vdW", "program": "VASP 6.6.1", "run_in": "BEEF-vdW", "by_quantity": ["Debye temperature, longitudinal speed of sound, transverse speed of sound: BEEF-vdW, from the elastic constants"], "in_general": "The elastic constants, from strained cells in the ground state's own method, give the speeds and the Debye temperature. Cahill's model gives the conductivity of a glass, and Slack's formula a rough one for the crystal, with no scattering calculated and the anharmonicity guessed from Poisson's ratio. In our test on 51 measured crystals, with r²SCAN's elastic constants, Slack's was typically off by a factor of 2.6, either way. The ground state's own program gives the stresses. Our own scripts fit the elastic constants to them, and apply the published formulas."}, "values": {"longitudinal_sound_speed_of_a_polycrystal_in_km/s": 10.51, "shear_sound_speed_of_a_polycrystal_in_km/s": 6.16, "Debye_mean_of_the_sound_speeds_in_km/s": 6.8, "highest_sound_speed_in_any_direction_in_km/s": 10.95, "lowest_sound_speed_in_any_direction_in_km/s": 5.47, "acoustic_impedance_of_a_polycrystal_in_MRayl": 40.5, "Debye_temperature_from_the_elastic_constants_in_K": 982, "least_lattice_thermal_conductivity_at_300_K_by_Cahill's_model_in_W/(m_K)": 1.77, "lattice_thermal_conductivity_at_300_K_by_Slack's_formula_in_W/(m_K)": 44.0}, "structure": {"cell": {"a": 4.813, "c": 13.124}, "sites": [["Al", "12c", 0, 0, 0.1476], ["O", "18e", 0.3063, 0, 0.25]], "relaxed_in": "BEEF-vdW", "starting_structure": "a measured one from the Crystallography Open Database"}, "notes_on_the_results": {"notes": ["Sound, from the elastic constants by VASP's BEEF-vdW: in a polycrystal 10.51 km/s lengthwise and 6.16 in shear, from a bulk modulus of 231 GPa, a shear modulus of 146 GPa and a density of 3.86 g/cm³. Its acoustic impedance is 40.5 MRayl.", "The three waves' speeds in km/s are 10.83, 6.55 and 5.47 along a; 10.88, 5.79 and 5.79 along c. Over all directions they range from 5.47 to 10.95.", "Debye temperature: 982 K, from a mean speed of 6.80 km/s, which is over the single crystal's directions and weights the slowest waves most.", "Cahill's model gives 1.77 W/(m K) at 300 K for the conductivity that its lattice would have as a glass, which is roughly the least that it could have.", "Slack's formula gives 44 W/(m K) at 300 K, for 10 atoms in the primitive cell and a Grüneisen parameter of 1.45, which is only guessed from Poisson's ratio, 0.24. No scattering of phonons was calculated."]}, "run_times": {"this_calculation": ["The learned potential PET-OMat, finite-difference Hessian to precondition DFT's relaxation, 4 runs (10 atoms): 10 s each on 4 vCPUs (AMD EPYC), summing to 40 s.", "VASP, BEEF-vdW relaxation in a fixed cell for the elastic constants, 4 runs (10 atoms, 6×6×6 k-mesh, 2 steps): 1.7 to 2.0 min each on 16 vCPUs, summing to 7.3 min.", "Together these used 2.0 vCPU-hours."]}}